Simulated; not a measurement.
{"formula": "C6PF15", "space_group": "R-3", "property": "band gap", "method": {"name": "HSE06, without phonons or spin–orbit coupling, but for the values that name the coupling", "program": "dft", "known_error": "In our tests on crystals of molecules or rare-gas atoms, HSE06's gap was 2 to 4.6 eV narrower than our G₀W₀'s and 3.8 narrower than one measured band gap, though 0.3 above one edge of absorption."}, "notes": ["Coordinates of k are in the reciprocal axes of the conventional cell."], "values": {"band_gap_eV": 6.3, "gap_type": "direct", "valence_top_at": "zone-boundary point k = (0.5, 0.5, 0)", "conduction_bottom_at": "zone-boundary point k = (0.5, 0.5, 0)", "least_direct_gap_eV": 6.3, "band_gap_with_spin_orbit_eV": 6.3}, "structure": {"cell": {"a": 13.198, "c": 10.484}, "sites": [["C", "18f", 0.0057, 0.1299, 0.2267], ["C", "18f", 0.0547, 0.8175, 0.6919], ["P", "6c", 0, 0, 0.3146], ["F", "18f", 0.0025, 0.2212, 0.4185], ["F", "18f", 0.0087, 0.6136, 0.4198], ["F", "18f", 0.0433, 0.8955, 0.8901], ["F", "18f", 0.0658, 0.5014, 0.3336], ["F", "18f", 0.097, 0.8814, 0.2138]], "relaxed_in": "r²SCAN+rVV10", "starting_structure": "a measured one from the Crystallography Open Database"}, "ground_state": {"method": "r²SCAN+rVV10", "program": "dft", "energy_above_hull_meV_per_atom": 361, "band_gap_eV": 5.22, "magnetic_order": "none"}, "notes_on_the_results": {"notes": ["The valence bands are as high at a point near k = (0, 0, 0.84), to within 0.01 eV.", "The conduction bands are as low at the zone-boundary point k = (0.5, 0, 0.5), to within 0.01 eV.", "Spin–orbit coupling doesn't change the gap in r²SCAN on this structure, and so is taken not to change HSE06's.", "The remaining notes are on the crystal's structure and ground state.", "Its volume ends 7% smaller than in the measured structure from which it began. The calculation leaves out thermal and zero-point expansion."]}, "run_times": {"this_property": ["HSE06 single point with band energies (44 atoms, 3×3×3 k-mesh, bands at 4 k-points): 81 s on 16 vCPUs (Intel Xeon).", "r²SCAN single point (44 atoms, 3×3×3 k-mesh): 21 s on 4 vCPUs (Intel Xeon).", "r²SCAN single point (44 atoms, 100 k-points): 8 s on 16 vCPUs (AMD EPYC).", "r²SCAN single point with band energies, 2 runs (44 atoms, 3×3×3 k-mesh): 21 s (bands at 39 k-points) and 30 s (bands at 65 k-points) on 16 vCPUs (Intel Xeon).", "r²SCAN+SOC single point with band energies (44 atoms, 3×3×3 k-mesh, with a search for the band edges over many further k-points): 37 s on 16 vCPUs (Intel Xeon).", "Together these used 49 vCPU-minutes.", "Of these, the runs added for a study of the band edges with spin–orbit coupling (methods run: r²SCAN, r²SCAN+SOC) used 27 vCPU-minutes.", "A calculation may also rest on runs that weren't added for it."]}}